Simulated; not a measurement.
{"material": "amorphous Mg₀.₆Ti₀.₄O₁.₄ on GaAs", "family": "amorphous insulators on silicon, germanium and other cubic channels", "design": {"channel": "GaAs", "host": "Mg", "guest": "Ti", "share": 0.4, "nitrogen": 0}, "what": "one periodic stack of amorphous Mg₀.₆Ti₀.₄O₁.₄ and GaAs(001), with two interfaces", "formula": "Ga48Mg36Ti24As40O96", "method": "A stack is periodic, with two abrupt interfaces on GaAs(001), and has no native oxide, interlayer, hydrogen or fixed charge. Both of the channel's faces end in Ga. The insulator has just enough extra anions to take the electrons of the faces' cut bonds. The insulator was melted and quenched between the faces by the learned potential PET-MAD, with every mass set to 25 u, under restraints that keep the channel whole, its back bonds free of anions, the anions apart and the film unpolarised. Then r²SCAN relaxed it for up to about eight steps at one k-point, with the channel's inner planes held, and lined up the two sides by the potentials at their atoms. The insulator's edges are medians over 6 cells of the glass alone, which PET-MAD quenched and r²SCAN relaxed. They are from PBE0 with 1/ε∞ of exact exchange, in one snapshot of PET-MAD's zero-point and 300 K vibrations. The channel's edges are HSE06's at r²SCAN's lattice, with the valence edge raised as spin–orbit coupling raises r²SCAN's. The code is our DFT code, but for the channel's lattice and spin–orbit shift and the glass's ε∞, which are VASP's.", "check_against_measurements": {"summary": "This method failed its check, against internal photoemission from one group on 12 channels and photoemission from seven groups on silicon. Between channels, a change in the insulator's conduction edge over the channel's valence edge was 0.68 eV off (root mean square), where 0.5 was allowed and predicting no change gives 0.70. A change of insulator was 0.69 eV off for electrons, against 0.64, and 0.87 for holes, against 0.92. Without silica, both were about twice as far off as predicting no change. Against internal photoemission, the conduction edges of insulators other than silica lay 0.5 eV too low on silicon, on average, and 0.5 eV too high on germanium. Barriers for holes were 0.7 eV too high on average, and Al₂O₃'s and HfO₂'s on silicon 0.9 to 2.3 eV too high. Nine of the alloy channels weren't compared, SiGe among them. The channel's gap, which the barrier for electrons subtracts, is unchecked, as are the density, the permittivity and the bonds.", "properties": {}}, "caveats": ["The potential feels no long-range field, and it sets where the ions near the interface end up, and so the interface's dipole. Melting eight pairs again in r²SCAN moved their mean barriers by up to 0.7 eV, and the standard errors leave that out.", "A stack has a gap if r²SCAN gives it over 0.3 eV at its one k-point. The others are averaged in, and the mean is unsound if they are the majority.", "By our own rule, a cell is partly crystallised if its cations' strongest Bragg peak is over half a perfect crystal's. Glassy ones have 0.15 to 0.4 of it, and some lie between.", "The hybrid's gaps of these glasses can miss those of real films by about 2 eV either way. Silica's is 9.9 eV against a measured 8.9 (Afanas'ev and Stesmans, 2000)."], "this_stack": {"electron_barrier_ev": 1.734, "hole_barrier_ev": 2.88, "r2scan_gap_at_one_k_point_ev": 1.711}, "mean_of_all_stacks": {"electron_barrier_ev": 1.76, "hole_barrier_ev": 2.858, "percent_with_a_gap": 100.0}, "partly_crystallised": false, "strongest_bragg_peak_of_the_cations": 0.193, "mean_atom_of_the_channel_faces": {"bonds_to_insulator_anions": 2.062, "bonds_to_insulator_cations": 0.375, "bonds_along_the_face": 0.0, "share_with_under_four_bonds": 0.0}, "largest_force_left_ev_angstrom": 0.088, "quench_ps": 13.8, "structure_from_learned_potential": {"lattice_angstrom": [[11.336, 0.0, 0.0], [0.0, 11.336, 0.0], [0.0, 0.0, 31.613]], "sites_fractional": [["Ga", 0.009, 0.031, 0.4411], ["Ga", 0.2261, 0.2266, 0.4494], ["Ga", 0.0431, 0.5232, 0.4493], ["Ga", 0.2304, 0.7557, 0.4573], ["Ga", 0.5292, 0.0186, 0.4487], ["Ga", 0.6498, 0.2697, 0.4699], ["Ga", 0.5262, 0.5477, 0.4515], ["Ga", 0.738, 0.7589, 0.4446], ["As", 0.1301, 0.3749, 0.4032], ["As", 0.3781, 0.1265, 0.4068], ["As", 0.1283, 0.8824, 0.405], ["As", 0.3718, 0.6432, 0.409], ["As", 0.6175, 0.3888, 0.4077], ["As", 0.8632, 0.1502, 0.4059], ["As", 0.6243, 0.8835, 0.3995], ["As", 0.881, 0.6275, 0.4079], ["Ga", 0.9962, 0.2487, 0.3586], ["Ga", 0.2534, 0.0015, 0.3593], ["Ga", 0.0024, 0.7536, 0.3603], ["Ga", 0.2583, 0.5058, 0.3604], ["Ga", 0.4992, 0.2558, 0.3604], ["Ga", 0.7626, 0.0122, 0.3589], ["Ga", 0.4965, 0.7521, 0.3586], ["Ga", 0.7574, 0.5033, 0.361], ["As", 0.125, 0.125, 0.3138], ["As", 0.375, 0.375, 0.3138], ["As", 0.125, 0.625, 0.3138], ["As", 0.375, 0.875, 0.3138], ["As", 0.625, 0.125, 0.3138], ["As", 0.875, 0.375, 0.3138], ["As", 0.625, 0.625, 0.3138], ["As", 0.875, 0.875, 0.3138], ["Ga", 0.0, 0.0, 0.269], ["Ga", 0.25, 0.25, 0.269], ["Ga", 0.0, 0.5, 0.269], ["Ga", 0.25, 0.75, 0.269], ["Ga", 0.5, 0.0, 0.269], ["Ga", 0.75, 0.25, 0.269], ["Ga", 0.5, 0.5, 0.269], ["Ga", 0.75, 0.75, 0.269], ["As", 0.125, 0.375, 0.2241], ["As", 0.375, 0.125, 0.2241], ["As", 0.125, 0.875, 0.2241], ["As", 0.375, 0.625, 0.2241], ["As", 0.625, 0.375, 0.2241], ["As", 0.875, 0.125, 0.2241], ["As", 0.625, 0.875, 0.2241], ["As", 0.875, 0.625, 0.2241], ["Ga", 0.0, 0.25, 0.1793], ["Ga", 0.25, 0.0, 0.1793], ["Ga", 0.0, 0.75, 0.1793], ["Ga", 0.25, 0.5, 0.1793], ["Ga", 0.5, 0.25, 0.1793], ["Ga", 0.75, 0.0, 0.1793], ["Ga", 0.5, 0.75, 0.1793], ["Ga", 0.75, 0.5, 0.1793], ["As", 0.125, 0.125, 0.1345], ["As", 0.375, 0.375, 0.1345], ["As", 0.125, 0.625, 0.1345], ["As", 0.375, 0.875, 0.1345], ["As", 0.625, 0.125, 0.1345], ["As", 0.875, 0.375, 0.1345], ["As", 0.625, 0.625, 0.1345], ["As", 0.875, 0.875, 0.1345], ["Ga", 0.0053, 0.9985, 0.0897], ["Ga", 0.2461, 0.2508, 0.0882], ["Ga", 0.0081, 0.4977, 0.0872], ["Ga", 0.2538, 0.7437, 0.0903], ["Ga", 0.5002, 0.005, 0.0882], ["Ga", 0.7455, 0.2528, 0.09], ["Ga", 0.502, 0.5, 0.088], ["Ga", 0.7527, 0.7484, 0.0901], ["As", 0.1307, 0.3726, 0.0372], ["As", 0.3706, 0.1301, 0.0429], ["As", 0.1345, 0.8695, 0.0466], ["As", 0.3749, 0.6225, 0.0419], ["As", 0.6232, 0.373, 0.041], ["As", 0.878, 0.1315, 0.0477], ["As", 0.6329, 0.8772, 0.0448], ["As", 0.8865, 0.6335, 0.0448], ["Ga", 0.9744, 0.2619, 0.9961], ["Ga", 0.2751, 0.9733, 0.0008], ["Ga", 0.002, 0.7686, 0.9968], ["Ga", 0.271, 0.489, 0.9906], ["Ga", 0.4686, 0.2729, 0.9953], ["Ga", 0.7749, 0.9916, 0.0032], ["Ga", 0.4871, 0.7713, 0.0032], ["Ga", 0.781, 0.4832, 0.0058], ["O", 0.1418, 0.4748, 0.7215], ["Ti", 0.3087, 0.4092, 0.708], ["O", 0.2886, 0.8304, 0.8949], ["Mg", 0.0349, 0.64, 0.5292], ["Ti", 0.091, 0.7868, 0.7973], ["O", 0.0646, 0.4512, 0.7967], ["O", 0.5249, 0.3733, 0.5757], ["Mg", 0.4501, 0.8451, 0.9176], ["Mg", 0.2802, 0.8677, 0.7277], ["O", 0.4587, 0.9899, 0.5018], ["O", 0.4338, 0.9308, 0.81], ["Mg", 0.4323, 0.8428, 0.5367], ["Ti", 0.012, 0.0105, 0.9478], ["O", 0.4275, 0.3245, 0.6764], ["Mg", 0.4324, 0.6669, 0.748], ["O", 0.2865, 0.7362, 0.7729], ["O", 0.7622, 0.7029, 0.7215], ["O", 0.2849, 0.3507, 0.8606], ["O", 0.8854, 0.1477, 0.5465], ["O", 0.0525, 0.4666, 0.5077], ["O", 0.0766, 0.247, 0.5557], ["O", 0.2403, 0.4548, 0.6522], ["Mg", 0.3204, 0.0474, 0.6134], ["Mg", 0.6348, 0.9287, 0.5983], ["O", 0.0211, 0.6002, 0.6476], ["O", 0.9524, 0.8258, 0.8263], ["O", 0.0469, 0.7432, 0.9436], ["Mg", 0.2573, 0.5849, 0.607], ["Ti", 0.1572, 0.3695, 0.5341], ["Mg", 0.3446, 0.1414, 0.6982], ["O", 0.8677, 0.6781, 0.5475], ["Ti", 0.1934, 0.9534, 0.8869], ["O", 0.1468, 0.1887, 0.8074], ["O", 0.8737, 0.0207, 0.767], ["O", 0.3174, 0.0368, 0.7508], ["Mg", 0.3428, 0.449, 0.9062], ["O", 0.1007, 0.663, 0.4711], ["O", 0.1601, 0.6875, 0.8369], ["O", 0.1454, 0.675, 0.5728], ["Ti", 0.7401, 0.1223, 0.6357], ["O", 0.0783, 0.9765, 0.5707], ["O", 0.2662, 0.2764, 0.7327], ["O", 0.5919, 0.4076, 0.8164], ["O", 0.3861, 0.3876, 0.9662], ["O", 0.9728, 0.1688, 0.945], ["Ti", 0.6154, 0.108, 0.9211], ["O", 0.4367, 0.7942, 0.7058], ["O", 0.068, 0.0248, 0.6727], ["Mg", 0.588, 0.6748, 0.6126], ["O", 0.7478, 0.6487, 0.6413], ["Mg", 0.9395, 0.7675, 0.8917], ["Ti", 0.4565, 0.0802, 0.7791], ["O", 0.2372, 0.1833, 0.6454], ["O", 0.6392, 0.0529, 0.5551], ["Mg", 0.1155, 0.3129, 0.7635], ["Ti", 0.2688, 0.2056, 0.8435], ["O", 0.5964, 0.7876, 0.5595], ["Mg", 0.8981, 0.4831, 0.924], ["Ti", 0.421, 0.3752, 0.5315], ["O", 0.1156, 0.1273, 0.4756], ["Ti", 0.8452, 0.9536, 0.8181], ["O", 0.7772, 0.2811, 0.7699], ["O", 0.4072, 0.2099, 0.8096], ["O", 0.8402, 0.0586, 0.8577], ["Ti", 0.7031, 0.4175, 0.7737], ["Mg", 0.1957, 0.8346, 0.5612], ["O", 0.2309, 0.5422, 0.9379], ["O", 0.7158, 0.8429, 0.8168], ["O", 0.9068, 0.4556, 0.7016], ["O", 0.9183, 0.9176, 0.9843], ["O", 0.2703, 0.0939, 0.8846], ["O", 0.2219, 0.7783, 0.6709], ["Mg", 0.4155, 0.397, 0.8105], ["Ti", 0.0632, 0.4625, 0.6689], ["O", 0.7045, 0.9373, 0.7099], ["O", 0.8619, 0.3727, 0.8773], ["Mg", 0.3395, 0.3175, 0.6208], ["O", 0.9444, 0.9889, 0.4936], ["O", 0.0253, 0.9453, 0.8967], ["Mg", 0.3217, 0.7952, 0.8314], ["O", 0.7446, 0.2628, 0.6023], ["Ti", 0.9169, 0.2747, 0.5892], ["Mg", 0.9654, 0.9642, 0.6248], ["Mg", 0.9664, 0.5303, 0.7537], ["O", 0.6658, 0.5644, 0.5652], ["O", 0.1697, 0.0034, 0.9558], ["O", 0.5523, 0.9771, 0.8902], ["Mg", 0.9468, 0.4806, 0.8393], ["Mg", 0.69, 0.3865, 0.8686], ["Ti", 0.5396, 0.6121, 0.8414], ["O", 0.5072, 0.1655, 0.9551], ["O", 0.6582, 0.1064, 0.4715], ["O", 0.5473, 0.7257, 0.9504], ["Mg", 0.7596, 0.5509, 0.6913], ["O", 0.7366, 0.055, 0.9524], ["O", 0.657, 0.5624, 0.8784], ["O", 0.5701, 0.6421, 0.7858], ["Mg", 0.8658, 0.2904, 0.7152], ["Ti", 0.5773, 0.9201, 0.8358], ["Mg", 0.7724, 0.0201, 0.5118], ["Mg", 0.9681, 0.9599, 0.7191], ["Mg", 0.7155, 0.0884, 0.746], ["Ti", 0.0276, 0.0842, 0.5308], ["O", 0.3739, 0.983, 0.6675], ["Mg", 0.1668, 0.0363, 0.7812], ["O", 0.7756, 0.7816, 0.9086], ["O", 0.525, 0.1273, 0.7282], ["O", 0.9744, 0.5922, 0.8852], ["O", 0.9323, 0.1507, 0.6296], ["O", 0.762, 0.564, 0.955], ["O", 0.4993, 0.2532, 0.5002], ["Ti", 0.682, 0.6708, 0.9236], ["O", 0.2822, 0.4208, 0.569], ["O", 0.4558, 0.4975, 0.5009], ["Ti", 0.713, 0.7027, 0.5298], ["O", 0.3956, 0.1616, 0.5736], ["O", 0.7462, 0.1887, 0.6907], ["O", 0.6474, 0.6425, 0.4758], ["O", 0.4087, 0.5343, 0.8538], ["O", 0.5049, 0.7627, 0.8599], ["Ti", 0.754, 0.8121, 0.6784], ["O", 0.0324, 0.3383, 0.6323], ["O", 0.8167, 0.5334, 0.7901], ["O", 0.6525, 0.4303, 0.7184], ["O", 0.3929, 0.8843, 0.9769], ["O", 0.3615, 0.4956, 0.7561], ["Mg", 0.5414, 0.9587, 0.6855], ["O", 0.0481, 0.6811, 0.754], ["O", 0.7921, 0.9687, 0.6205], ["Ti", 0.6934, 0.4034, 0.5657], ["O", 0.6174, 0.0486, 0.8009], ["O", 0.182, 0.9246, 0.829], ["Ti", 0.5057, 0.1164, 0.5353], ["Mg", 0.0601, 0.7342, 0.6891], ["O", 0.4103, 0.665, 0.623], ["Mg", 0.1948, 0.5741, 0.7787], ["O", 0.5993, 0.8272, 0.6462], ["O", 0.8899, 0.3879, 0.9768], ["O", 0.9237, 0.8398, 0.6748], ["O", 0.6754, 0.2321, 0.894], ["Ti", 0.0775, 0.1794, 0.6628], ["Mg", 0.8763, 0.5985, 0.6041], ["Mg", 0.1378, 0.6442, 0.9025], ["O", 0.7509, 0.839, 0.4961], ["O", 0.2854, 0.8077, 0.5071], ["O", 0.0304, 0.236, 0.7146], ["O", 0.8648, 0.4308, 0.5819], ["Mg", 0.7362, 0.6987, 0.7811], ["O", 0.107, 0.9024, 0.7502], ["O", 0.7172, 0.3525, 0.5138], ["Ti", 0.3686, 0.8046, 0.6508], ["Mg", 0.8533, 0.2031, 0.8928], ["Mg", 0.5854, 0.2736, 0.6944], ["O", 0.5912, 0.0814, 0.6401], ["O", 0.267, 0.3153, 0.4975], ["O", 0.3444, 0.8861, 0.5906]]}, "structure_after_r2scan": {"lattice_angstrom": [[11.336, 0.0, 0.0], [0.0, 11.336, 0.0], [0.0, 0.0, 31.613]], "sites_fractional": [["Ga", 0.0049, 0.025, 0.4401], ["Ga", 0.2219, 0.217, 0.4486], ["Ga", 0.0386, 0.5137, 0.4484], ["Ga", 0.2249, 0.7469, 0.4564], ["Ga", 0.5247, 0.0089, 0.4482], ["Ga", 0.6455, 0.2567, 0.4686], ["Ga", 0.5219, 0.5386, 0.4508], ["Ga", 0.7359, 0.7503, 0.4444], ["As", 0.1293, 0.3685, 0.4027], ["As", 0.376, 0.1204, 0.4066], ["As", 0.1251, 0.8776, 0.4047], ["As", 0.3697, 0.6381, 0.4086], ["As", 0.6135, 0.3815, 0.4075], ["As", 0.8616, 0.1476, 0.4059], ["As", 0.6234, 0.8769, 0.3993], ["As", 0.8787, 0.6215, 0.4076], ["Ga", 0.9942, 0.2463, 0.3584], ["Ga", 0.2507, 0.9982, 0.3591], ["Ga", 0.9997, 0.7501, 0.3601], ["Ga", 0.2563, 0.5024, 0.3604], ["Ga", 0.4959, 0.2517, 0.3602], ["Ga", 0.76, 0.0098, 0.3593], ["Ga", 0.4942, 0.7485, 0.3584], ["Ga", 0.7532, 0.4989, 0.3612], ["As", 0.125, 0.125, 0.3138], ["As", 0.375, 0.375, 0.3138], ["As", 0.125, 0.625, 0.3138], ["As", 0.375, 0.875, 0.3138], ["As", 0.625, 0.125, 0.3138], ["As", 0.875, 0.375, 0.3138], ["As", 0.625, 0.625, 0.3138], ["As", 0.875, 0.875, 0.3138], ["Ga", 0.0, 0.0, 0.269], ["Ga", 0.25, 0.25, 0.269], ["Ga", 0.0, 0.5, 0.269], ["Ga", 0.25, 0.75, 0.269], ["Ga", 0.5, 0.0, 0.269], ["Ga", 0.75, 0.25, 0.269], ["Ga", 0.5, 0.5, 0.269], ["Ga", 0.75, 0.75, 0.269], ["As", 0.125, 0.375, 0.2241], ["As", 0.375, 0.125, 0.2241], ["As", 0.125, 0.875, 0.2241], ["As", 0.375, 0.625, 0.2241], ["As", 0.625, 0.375, 0.2241], ["As", 0.875, 0.125, 0.2241], ["As", 0.625, 0.875, 0.2241], ["As", 0.875, 0.625, 0.2241], ["Ga", 0.0, 0.25, 0.1793], ["Ga", 0.25, 0.0, 0.1793], ["Ga", 0.0, 0.75, 0.1793], ["Ga", 0.25, 0.5, 0.1793], ["Ga", 0.5, 0.25, 0.1793], ["Ga", 0.75, 0.0, 0.1793], ["Ga", 0.5, 0.75, 0.1793], ["Ga", 0.75, 0.5, 0.1793], ["As", 0.125, 0.125, 0.1345], ["As", 0.375, 0.375, 0.1345], ["As", 0.125, 0.625, 0.1345], ["As", 0.375, 0.875, 0.1345], ["As", 0.625, 0.125, 0.1345], ["As", 0.875, 0.375, 0.1345], ["As", 0.625, 0.625, 0.1345], ["As", 0.875, 0.875, 0.1345], ["Ga", 0.0049, 0.9975, 0.0897], ["Ga", 0.2454, 0.2508, 0.0879], ["Ga", 0.0071, 0.4974, 0.0871], ["Ga", 0.2528, 0.7435, 0.0899], ["Ga", 0.4998, 0.0038, 0.0883], ["Ga", 0.7449, 0.2525, 0.0897], ["Ga", 0.5012, 0.4989, 0.0878], ["Ga", 0.7522, 0.7481, 0.0898], ["As", 0.1259, 0.369, 0.0367], ["As", 0.3669, 0.1251, 0.0429], ["As", 0.1293, 0.8663, 0.0458], ["As", 0.3706, 0.6186, 0.0416], ["As", 0.6185, 0.3683, 0.0406], ["As", 0.8745, 0.1267, 0.0476], ["As", 0.6289, 0.8745, 0.0442], ["As", 0.8836, 0.6309, 0.0441], ["Ga", 0.9682, 0.255, 0.9954], ["Ga", 0.2694, 0.9694, 1.0], ["Ga", 0.9962, 0.7654, 0.9954], ["Ga", 0.2659, 0.4834, 0.9902], ["Ga", 0.4623, 0.267, 0.995], ["Ga", 0.7696, 0.9893, 0.0025], ["Ga", 0.4816, 0.7677, 0.0032], ["Ga", 0.7759, 0.4793, 0.0064], ["O", 0.131, 0.4558, 0.7212], ["Ti", 0.2966, 0.3897, 0.7073], ["O", 0.2766, 0.8121, 0.8944], ["Mg", 0.0273, 0.627, 0.5281], ["Ti", 0.0792, 0.7694, 0.7966], ["O", 0.052, 0.4331, 0.7964], ["O", 0.5233, 0.3569, 0.5733], ["Mg", 0.4383, 0.8327, 0.9172], ["Mg", 0.2681, 0.8493, 0.7266], ["O", 0.4531, 0.9793, 0.5012], ["O", 0.4247, 0.9118, 0.8091], ["Mg", 0.4253, 0.8309, 0.5356], ["Ti", 0.0054, 0.0039, 0.9464], ["O", 0.4149, 0.3034, 0.6754], ["Mg", 0.4198, 0.6487, 0.7473], ["O", 0.2746, 0.7183, 0.7719], ["O", 0.7482, 0.681, 0.7206], ["O", 0.2796, 0.3328, 0.8604], ["O", 0.8798, 0.1322, 0.5463], ["O", 0.0474, 0.4546, 0.5066], ["O", 0.0697, 0.2343, 0.5548], ["O", 0.2293, 0.4365, 0.6516], ["Mg", 0.309, 0.0294, 0.6123], ["Mg", 0.6251, 0.9133, 0.5972], ["O", 0.0098, 0.5824, 0.6473], ["O", 0.9413, 0.8104, 0.8258], ["O", 0.038, 0.7388, 0.9416], ["Mg", 0.2493, 0.566, 0.606], ["Ti", 0.1509, 0.3573, 0.5334], ["Mg", 0.3334, 0.1225, 0.6975], ["O", 0.8612, 0.6656, 0.5471], ["Ti", 0.1848, 0.9378, 0.886], ["O", 0.1386, 0.1711, 0.8071], ["O", 0.8614, 0.0022, 0.7657], ["O", 0.3062, 0.0163, 0.75], ["Mg", 0.3321, 0.4362, 0.9058], ["O", 0.0965, 0.6531, 0.4702], ["O", 0.1482, 0.6698, 0.8358], ["O", 0.1376, 0.658, 0.5723], ["Ti", 0.73, 0.106, 0.6339], ["O", 0.072, 0.9625, 0.5698], ["O", 0.2524, 0.2565, 0.7311], ["O", 0.5799, 0.3914, 0.8153], ["O", 0.3817, 0.3832, 0.966], ["O", 0.964, 0.1614, 0.9438], ["Ti", 0.6011, 0.0965, 0.9207], ["O", 0.4254, 0.7753, 0.7049], ["O", 0.0561, 0.0052, 0.6718], ["Mg", 0.578, 0.6579, 0.6108], ["O", 0.7367, 0.6281, 0.6401], ["Mg", 0.9264, 0.7541, 0.891], ["Ti", 0.446, 0.0601, 0.778], ["O", 0.2248, 0.1632, 0.6445], ["O", 0.6321, 0.0402, 0.5544], ["Mg", 0.1034, 0.2942, 0.7631], ["Ti", 0.2621, 0.1882, 0.8425], ["O", 0.5876, 0.7728, 0.5585], ["Mg", 0.8842, 0.4708, 0.9238], ["Ti", 0.4159, 0.3634, 0.5303], ["O", 0.1115, 0.1178, 0.4751], ["Ti", 0.8336, 0.9373, 0.8172], ["O", 0.7669, 0.2643, 0.7694], ["O", 0.3966, 0.1924, 0.8071], ["O", 0.8264, 0.043, 0.8566], ["Ti", 0.6917, 0.3994, 0.7728], ["Mg", 0.1881, 0.8181, 0.5606], ["O", 0.2215, 0.5314, 0.9372], ["O", 0.7044, 0.8263, 0.8156], ["O", 0.8956, 0.4369, 0.7013], ["O", 0.9105, 0.9123, 0.9827], ["O", 0.2699, 0.0731, 0.8821], ["O", 0.2103, 0.7599, 0.6703], ["Mg", 0.4044, 0.3812, 0.8098], ["Ti", 0.053, 0.4448, 0.6686], ["O", 0.6927, 0.9165, 0.7094], ["O", 0.8475, 0.3585, 0.8774], ["Mg", 0.3241, 0.2977, 0.6202], ["O", 0.9389, 0.978, 0.492], ["O", 0.0173, 0.9406, 0.8949], ["Mg", 0.3098, 0.778, 0.8305], ["O", 0.7383, 0.2486, 0.6014], ["Ti", 0.9101, 0.2589, 0.5884], ["Mg", 0.9554, 0.9484, 0.6233], ["Mg", 0.9534, 0.512, 0.7535], ["O", 0.6594, 0.55, 0.5627], ["O", 0.1632, 0.9969, 0.9545], ["O", 0.5414, 0.9632, 0.89], ["Mg", 0.9356, 0.4654, 0.8395], ["Mg", 0.6765, 0.3721, 0.8678], ["Ti", 0.5263, 0.5979, 0.8412], ["O", 0.494, 0.1593, 0.9539], ["O", 0.6559, 0.0939, 0.4697], ["O", 0.5376, 0.7167, 0.9506], ["Mg", 0.7479, 0.53, 0.6899], ["O", 0.7272, 0.0535, 0.952], ["O", 0.6414, 0.5459, 0.8789], ["O", 0.5563, 0.6267, 0.7855], ["Mg", 0.8536, 0.2716, 0.7143], ["Ti", 0.5678, 0.9046, 0.8358], ["Mg", 0.7662, 0.0066, 0.5111], ["Mg", 0.956, 0.9411, 0.718], ["Mg", 0.7032, 0.0672, 0.7447], ["Ti", 0.0224, 0.0708, 0.5296], ["O", 0.3629, 0.9643, 0.6664], ["Mg", 0.156, 0.0179, 0.7808], ["O", 0.7618, 0.7689, 0.9058], ["O", 0.5139, 0.1062, 0.7267], ["O", 0.9633, 0.5785, 0.8853], ["O", 0.9227, 0.1343, 0.6291], ["O", 0.7525, 0.5568, 0.955], ["O", 0.4938, 0.2401, 0.4988], ["Ti", 0.6691, 0.659, 0.9228], ["O", 0.2764, 0.4062, 0.5687], ["O", 0.4496, 0.4859, 0.4997], ["Ti", 0.7062, 0.6891, 0.529], ["O", 0.3862, 0.1458, 0.5733], ["O", 0.7349, 0.1694, 0.6897], ["O", 0.6444, 0.632, 0.4744], ["O", 0.3938, 0.5214, 0.8522], ["O", 0.4942, 0.7478, 0.8602], ["Ti", 0.7416, 0.7911, 0.6777], ["O", 0.0231, 0.3206, 0.6322], ["O", 0.8034, 0.5164, 0.7897], ["O", 0.6415, 0.4096, 0.7173], ["O", 0.3865, 0.8792, 0.9764], ["O", 0.35, 0.4763, 0.7554], ["Mg", 0.5311, 0.9407, 0.6844], ["O", 0.0352, 0.6629, 0.7533], ["O", 0.7828, 0.9538, 0.6187], ["Ti", 0.6896, 0.3889, 0.5638], ["O", 0.6057, 0.0315, 0.7999], ["O", 0.1714, 0.9053, 0.8281], ["Ti", 0.4984, 0.1053, 0.535], ["Mg", 0.0482, 0.7158, 0.6883], ["O", 0.4005, 0.647, 0.6222], ["Mg", 0.1823, 0.5564, 0.7781], ["O", 0.5909, 0.8095, 0.645], ["O", 0.8828, 0.3815, 0.9775], ["O", 0.9106, 0.8201, 0.6741], ["O", 0.6595, 0.2162, 0.8911], ["Ti", 0.0656, 0.1606, 0.6627], ["Mg", 0.8681, 0.5832, 0.6033], ["Mg", 0.1273, 0.6333, 0.9022], ["O", 0.7446, 0.8282, 0.4963], ["O", 0.2787, 0.796, 0.5067], ["O", 0.0173, 0.2159, 0.7145], ["O", 0.8596, 0.416, 0.5806], ["Mg", 0.7219, 0.6817, 0.78], ["O", 0.0948, 0.8844, 0.7493], ["O", 0.7156, 0.3376, 0.5122], ["Ti", 0.3575, 0.7862, 0.65], ["Mg", 0.8377, 0.187, 0.8927], ["Mg", 0.5733, 0.2532, 0.6932], ["O", 0.5813, 0.0635, 0.6389], ["O", 0.2623, 0.3042, 0.4971], ["O", 0.3367, 0.8689, 0.5899]]}, "definitions": "The barrier for holes is the channel's valence edge less the insulator's, and that for electrons is the insulator's conduction edge less the channel's. By our own rule, the glass's valence edge passes over one filled level for every 20 anions, which in oxides usually puts it 0.2 to 0.7 eV under the highest, and with nitrogen can put it further. Its conduction edge passes over up to as many empty levels that are spread over fewer than ten atoms.", "run_times": ["r²SCAN and HSE06 on the channel's crystal in our DFT code (8 atoms): 46 s on 16 vCPUs (Intel Xeon).", "melt, quench and vibrations of the glass with PET-MAD, 6 runs (120 atoms): 4,976 to 8,808 s each on 4 vCPUs (AMD EPYC).", "r²SCAN relaxation of the glass in our DFT code, 6 runs (120 atoms): 245 to 860 s each on 16 vCPUs (AMD EPYC, Intel Xeon).", "levels of the glass in our DFT code, once with HSE06 and twice with dielectric-dependent PBE0, 6 runs (120 atoms): 356 to 1,437 s each on 16 vCPUs (AMD EPYC, Intel Xeon).", "melt and quench of the insulator on the channel with PET-MAD, 10 runs (244 atoms): 561 to 2,334 s each on 16 vCPUs (AMD EPYC, Intel Xeon).", "r²SCAN relaxation of the stack in our DFT code, 10 runs (244 atoms): 209 to 630 s each on 16 vCPUs (AMD EPYC, Intel Xeon)."]}